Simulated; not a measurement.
{"formula": "Ba2Ta6O15(TeO3)2", "space_group": "C2/m", "property": "orbital make-up of the electronic states", "method": {"name": "r²SCAN, with Löwdin's projections of the states", "program": "our DFT code", "known_error": "In our tests on 61 crystals, our DFT code and VASP agreed within 0.05 eV on a centre and 1 point on a share nine times in ten, but another choice of orbitals often changes a share by 10 to 60% of itself, and typically moves a centre by 0.1 eV, or by 0.3 for an early metal's d and 0.7 for a metal's p."}, "notes": ["Our DFT code projects the states on free atoms' orbitals, made orthogonal by Löwdin's method, and our own script averages over energy, so counts and shares are approximate.", "A shell's centre is the mean energy of the middle 80% of its filled states, over all its element's atoms, and its marks are the means around their 10% and 90% points. Its count includes its share of the bonds, so a formally empty shell has one too.", "What a shell has below the lowest energy that is counted, as in the 2s bands of N, O and F, is left out, so its count can be short.", "Energies are from the valence-band top, and states are counted down to −12 eV, or −17 for Ba 5p and Te 5s. A shell may have gaps between its marks, so its centre is a mean and needn't be a level. Weight in a distant band can pull a mark far out, and the centre too.", "The shares of the highest filled and the lowest empty state are means over any states that are degenerate with them. Those within 0.3 eV can differ, since a flatter band nearby can outweigh that state.", "The rest of the states lies in shells that aren't named, such as most elements' outer s, or in no orbital, as between the atoms. Most metals' empty p shells aren't projected on, so their neighbours' counts and shares take in part of that weight.", "The empty d shell of Ba is projected on for the shares, and not for the counts.", "The d shell of Ba is wide enough to take in part of the neighbours' states, so its weight in the filled states can be too high.", "These states are calculated without spin–orbit coupling, which would split Ba 5p, Ta 5d and Te 5p.", "The remaining notes are on the crystal's structure and ground state.", "In a wide-gap oxide of Ti, V, Nb, Ta, Mo or W, the gap in r²SCAN is typically 0 to 15% below the measured edge of absorption, by our tests."], "values": {"filled_shells": {"Ba 5p": {"electrons_per_atom": 5.9, "centre_eV": -10.47, "lower_mark_eV": -10.6, "upper_mark_eV": -9.7}, "Ta 5d": {"electrons_per_atom": 2.3, "centre_eV": -3.7, "lower_mark_eV": -5.3, "upper_mark_eV": -1.9}, "Te 5s": {"electrons_per_atom": 1.3, "centre_eV": -7.82, "lower_mark_eV": -9.5, "upper_mark_eV": -0.9}, "Te 5p": {"electrons_per_atom": 1.9, "centre_eV": -4.01, "lower_mark_eV": -5.4, "upper_mark_eV": -0.9}, "O 2p": {"electrons_per_atom": 5.0, "centre_eV": -2.34, "lower_mark_eV": -4.9, "upper_mark_eV": -0.6}}, "shares_within_0.3_eV_of_the_valence_band_top_percent": {"O 2p": 98, "the rest": 1}, "shares_within_0.3_eV_of_the_conduction_band_bottom_percent": {"Ta 5d": 89, "O 2p": 6, "Te 5p": 2, "the rest": 2}, "shares_of_the_highest_filled_state_percent": {"O 2p": 99, "the rest": 1}, "shares_of_the_lowest_empty_state_percent": {"Ta 5d": 93, "O 2p": 4, "Te 5p": 1, "the rest": 1}}, "structure": {"cell": {"a": 16.751, "b": 5.694, "c": 9.613, "beta": 96.77}, "sites": [["Ba", "4i", 0.1372, 0, 0.5283], ["Ta", "4i", 0.0996, 0, 0.9192], ["Ta", "4i", 0.3236, 0, 0.8264], ["Ta", "4i", 0.4793, 0, 0.3355], ["Te", "4i", 0.2748, 0, 0.2481], ["O", "2a", 0, 0, 0], ["O", "4h", 0, 0.2791, 0.5], ["O", "4i", 0.2093, 0, 0.8479], ["O", "4i", 0.358, 0, 0.3975], ["O", "4i", 0.4181, 0, 0.721], ["O", "8j", 0.066, 0.2412, 0.7792], ["O", "8j", 0.1454, 0.2487, 0.0536], ["O", "8j", 0.218, 0.2404, 0.3307]], "relaxed_in": "r²SCAN", "starting_structure": "a measured one from the Crystallography Open Database"}, "ground_state": {"method": "r²SCAN", "program": "our DFT code", "energy_above_hull_meV_per_atom": 0, "magnetic_order": "none"}, "notes_on_the_results": {"notes": ["The highest energy at which Ba 5p holds most of the states is −10.32 eV, and the next band begins 0.90 eV above that."]}, "run_times": {"this_property": ["Our DFT code, r²SCAN single point with density of states, 2 runs (31 atoms, 75 k-points, 726-point k-mesh for the density of states): 1.7 to 1.9 min each on 16 vCPUs (AMD EPYC).", "Of these, the runs added for the analysis of the shells (methods run: r²SCAN) used 27 vCPU-minutes.", "Of these, the runs added for the analysis of the band edges (methods run: r²SCAN) used 30 vCPU-minutes.", "A calculation may also rest on runs that weren't added for it."]}}